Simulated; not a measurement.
{"formula": "TmCrO4", "space_group": "I4_122", "property": "band gap and magnetic moments under pressure", "method": {"name": "r²SCAN+U (U = 1 eV on Cr), from cells of slightly less and more volume with the shape and atoms relaxed, at 0 K", "program": "our DFT code", "known_error": "In our tests of r²SCAN on nine mostly stiff crystals without moments, the gap's dE/d ln V was on average 1.0 eV from the measured one and its dE/dP 7 meV per GPa, though a soft crystal's error per GPa can be many times that, and those tests say nothing of a magnet's slopes; none of those tests used our PAW files with 4f in the core."}, "notes": ["With 4f held in the core, the band edges are those of the other electrons, and the real crystal may have a 4f level between them.", "The remaining notes are on the crystal's structure and ground state.", "Tm is calculated as trivalent, with its 4f electrons held in the core, so their moment and levels are left out. Its PAW file is pslibrary's, regenerated with an added f projector that was set by agreement with VASP.", "Tm's empty 4f level may really lie below the conduction band, and narrow the gap.", "r²SCAN+U can choose the wrong magnetic order, or give one to a crystal that really has none.", "With a U, an order of the d orbitals can distort a crystal far more than it really does."], "caution": "Some of these results are doubtful; see the notes after them.", "structure": {"cell": {"a": 7.012, "c": 6.173}, "sites": [["Tm", "4a", 0, 0, 0], ["Cr", "4b", 0, 0, 0.5], ["O", "16g", 0.0047, 0.1848, 0.3237]], "relaxed_in": "r²SCAN+U (U = 1 eV on Cr)", "starting_structure": "a measured one from the Crystallography Open Database"}, "values": {"gap_slope_with_pressure_meV_per_GPa": 1.4, "gap_slope_with_log_volume_eV": -0.2, "least_direct_gap_slope_with_log_volume_eV": 0.15, "log_moment_slope_with_log_volume": 0.4, "hydrostatic_bulk_modulus_GPa": 148}, "ground_state": {"method": "r²SCAN+U", "program": "our DFT code", "energy_above_hull_meV_per_atom": 0, "band_gap_eV": 0.38, "magnetic_order_without_4f_moments": "ferromagnetic"}, "notes_on_the_results": {"notes": ["With 1% less and more volume (steps of 0.01 in ln V), and the shape and atoms relaxed, in the same magnetic order, the pressure changes by +1.52 and −1.44 GPa, which is a bulk modulus of 148 GPa. Each 1% of volume changes a by 0.40% and c by 0.21%.", "The r²SCAN+U gap changes by +2 meV when squeezed and by −2 meV when stretched, so dE/d ln V is −0.20 eV and dE/dP is 1.4 meV per GPa.", "The least direct gap changes by −2 meV when squeezed and by +1 meV when stretched, so its dE/d ln V is 0.15 eV and its dE/dP is −1.0 meV per GPa.", "The integral of the spin density's size, which is 0.21 μB per atom, changes by −0.40% when squeezed and by +0.40% when stretched, so d ln m/d ln V is 0.40. The net moment doesn't change.", "A slope of under 1 eV in the volume is within the method's error, so even its sign is unsure.", "The remaining notes are on the crystal's structure and ground state.", "The crystal's structure is within 0.1 Å of space group I4_1/amd.", "The crystal's relaxation began in space group I4_1/amd with 12 atoms in the primitive cell, and didn't keep that symmetry.", "Learned potentials relaxed some other structures of this formula and put them higher, and DFT didn't calculate them, so one may still be lower.", "In our tests on oxides of tetravalent or pentavalent Cr, so narrow a gap in r²SCAN with a U was typically a quarter of HSE06's. So it may be several times too narrow, though the only one that we could set against measurement was too wide."]}, "run_times": {"this_property": ["Our DFT code, r²SCAN+U relaxation in a fixed cell, 5 runs (12 atoms, 256 k-points, spin-polarised): from 16 s (1 step) to 1.8 min (5 steps) on 16 vCPUs (AMD EPYC), summing to 3.5 min.", "Our DFT code, r²SCAN+U single point with band energies, 3 runs (12 atoms, 256 k-points, bands at 42 k-points, spin-polarised): 16 to 18 s each on 16 vCPUs (AMD EPYC), summing to 51 s.", "Together these used 70 vCPU-minutes."]}}